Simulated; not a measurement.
{"formula": "Ba3Ru2O9", "space_group": "R-3c", "property": "band gap", "method": {"name": "HSE06, without phonons or spin–orbit coupling", "program": "The DFT code for HSE06 without symmetry, with its own PAW data, and the DFT code for the rest", "known_error": "In our one test on a magnet of a 4d or 5d metal HSE06's gap was about 2 eV wider than the measured one, and in 44 magnetic insulators of 3d metals it missed by 0.7 eV on average."}, "notes": ["The least direct gap is taken within one spin.", "HSE06's band edges were sought on its k-mesh, at points where the ground state's bands lie at or near their edges, and where its own levels pointed to a narrower gap. So a place that symmetry doesn't fix is usually taken from those bands, and is only rough.", "Coordinates of k are in the reciprocal axes of the conventional cell.", "The remaining notes are on the crystal's structure and ground state.", "Without a U, r²SCAN can turn an insulating oxide or halide with moments into a metal.", "r²SCAN can give a metal moments that are too large, or that the real one lacks, and can choose the wrong order."], "caution": "Some of these results are doubtful; see the notes after them.", "structure": {"cell": {"a": 10.013, "c": 13.894}, "sites": [["Ba", "18e", 0.3329, 0, 0.25], ["Ru", "12c", 0, 0, 0.1476], ["O", "18e", 0.853, 0, 0.25], ["O", "36f", 0.0003, 0.1613, 0.4126]], "relaxed_in": "r²SCAN", "starting_structure": "a calculated one from the Alexandria database"}, "values": {"band_gap_eV": 1.04, "gap_type": "indirect", "valence_top_at": "near k = (0.6, 0, 0)", "conduction_bottom_at": "zone-boundary point k = (0, 0.5, 1)", "least_direct_gap_eV": 1.11, "least_direct_gap_at": "near k = (0.07, 0.56, 0.25)"}, "ground_state": {"method": "r²SCAN", "program": "dft", "energy_above_hull_meV_per_atom": 0, "band_gap_eV": 0.0, "magnetic_order": "ferromagnetic"}, "notes_on_the_results": {"notes": ["Both edges belong to the majority spin.", "HSE06 was run without symmetry, from five starts, in each of which it was first converged with the atoms moved at random by about 0.03 Å in each coordinate.", "All five reached the state that is given.", "That state lies 7.2 meV per atom below the one that HSE06 reaches from the usual start, with symmetry, on the same structure.", "Further starts, or a larger cell, might reach a lower state.", "The structure wasn't relaxed in HSE06's state, and any distortion would change the gap.", "If that state has less symmetry than the structure, an edge may lie at only some of the k-points that the structure makes equivalent.", "HSE06 can hold up moments and open a false gap in a compound of a 4d or 5d metal that is really a metal, as many ruthenates and molybdates are.", "The structure was relaxed as a metal's, since r²SCAN leaves it no gap.", "The remaining notes are on the crystal's structure and ground state.", "The Ru ions lie on a symmetry axis and, by a rough count from the net moment, may have their d level partly filled. Uniform strains that split it led to no clearly lower state, but no run started from a Jahn–Teller distortion that alternates from ion to ion. So r²SCAN could have missed a gap that needs such a distortion, or an order of the orbitals or charges.", "The ground state leaves out spin–orbit coupling, which is strong on Ru, and can change or remove the moments, and with them the order and any gap."]}, "run_times": {"this_property": ["HSE06 single point with band energies, 2 runs (28 atoms, 50 k-points, spin-polarised): 79 s (bands at 6 k-points) and 3.0 min (bands at 9 k-points) on 32 vCPUs.", "PBEsol+U single point, 4 runs (28 atoms, 2×2×2 k-mesh, spin-polarised): 10 to 23 s each on 4 vCPUs (Intel Xeon), summing to 67 s.", "PBEsol+U search for the lowest filling of the orbitals (28 atoms, 2×2×2 k-mesh, spin-polarised, light settings): 4.3 min on 4 vCPUs (Intel Xeon 6975P-C).", "HSE06 single point with band energies (28 atoms, 50 k-points, bands at 9 k-points, spin-polarised): 11 min on 32 vCPUs (AMD EPYC).", "HSE06 single point with band energies (28 atoms, 50 k-points, spin-polarised, from the usual start, bands at 15 k-points): 4.1 min on 16 vCPUs (Intel Xeon).", "HSE06 search for a lower state (28 atoms, 50 k-points, spin-polarised, without symmetry, with all 5 starts and their SCFs on moved atoms, bands at 61 k-points): 3.5 h on 16 vCPUs (Intel Xeon).", "Together these used 66 vCPU-hours."]}}